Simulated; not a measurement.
{"formula": "NiGeAs4", "space_group": "P2_1/c", "property": "Bader charges", "method": {"name": "r²SCAN, with Bader's analysis of the density", "program": "our DFT code", "known_error": "In our tests on over 100 crystals, our DFT code's and VASP's mean charges of an element differed by 0.01 e in the median, and by about 0.3 e at most, in perchlorates, where our DFT code's match a calculation with all the electrons."}, "notes": ["A Bader charge is not an oxidation state: in a salt it's usually smaller, and in an alloy it also counts how the atoms share the space.", "Our own script averages the atoms' charges, and gives any maximum of the density on a bond between two like atoms of a non-metal or metalloid to those atoms.", "Electrons between the atoms, as in an electride, count as an atom's unless the density has a maximum there."], "structure": {"cell": {"a": 6.013, "b": 5.994, "c": 5.993, "beta": 90.19}, "sites": [["Ni", "2a", 0, 0, 0], ["Ge", "2d", 0.5, 0, 0.5], ["As", "4e", 0.0981, 0.1286, 0.3738], ["As", "4e", 0.3644, 0.6044, 0.3955]], "relaxed_in": "r²SCAN", "starting_structure": "a calculated one from the Alexandria database"}, "values": {"mean_charges_e": {"Ni": 0.15, "Ge": 0.5, "As": -0.16}, "mean_basin_volumes_Å3": {"Ni": 11.9, "Ge": 15.7, "As": 20.1}}, "ground_state": {"method": "r²SCAN", "program": "our DFT code", "energy_above_hull_meV_per_atom": 97, "magnetic_order": "none"}, "run_times": {"this_property": ["Our DFT code, r²SCAN single point with Bader charges (12 atoms, 392 k-points): 27 s on 16 vCPUs (Intel Xeon)."]}}